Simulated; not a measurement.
{"formula": "As2S5", "space_group": "C2/c", "property": "band gap under pressure", "method": {"name": "r²SCAN+rVV10, from cells of slightly less and more volume with the shape and atoms relaxed, at 0 K", "program": "dft", "known_error": "In our tests of r²SCAN on nine mostly stiff crystals without moments, the gap's dE/d ln V was on average 1.0 eV from the measured one and its dE/dP 7 meV per GPa, though a soft crystal's error per GPa can be many times that."}, "notes": ["Its molecules, chains or layers are only weakly bound to one another, so the modulus, and any slope per GPa, is rough.", "The remaining notes are on the crystal's structure and ground state.", "The gap in r²SCAN+rVV10 is typically 20 to 30% too narrow, by our tests."], "caution": "Some of these results are doubtful; see the notes after them.", "structure": {"cell": {"a": 14.224, "b": 8.616, "c": 6.201, "beta": 112.05}, "sites": [["As", "8f", 0.1263, 0.0888, 0.2716], ["S", "4e", 0, 0.9137, 0.25], ["S", "8f", 0.0399, 0.4197, 0.4195], ["S", "8f", 0.223, 0.077, 0.665]], "relaxed_in": "r²SCAN+rVV10", "starting_structure": "a calculated one from the Open Quantum Materials Database"}, "values": {"gap_slope_with_pressure_meV_per_GPa": -137, "gap_slope_with_log_volume_eV": 1.77, "least_direct_gap_slope_with_log_volume_eV": 0.52, "hydrostatic_bulk_modulus_GPa": 12.9}, "ground_state": {"method": "r²SCAN+rVV10", "program": "dft", "energy_above_hull_meV_per_atom": 67, "band_gap_eV": 1.56, "magnetic_order": "none"}, "notes_on_the_results": {"notes": ["With 2% less and more volume (steps of 0.02 in ln V), and the shape and atoms relaxed, the pressure changes by +0.28 and −0.24 GPa, which is a bulk modulus of 12.9 GPa. Each 1% of volume changes a by 0.22%, b by 0.60% and c by 0.07%, and the angles too.", "The r²SCAN+rVV10 gap changes by −37 meV when squeezed and by +34 meV when stretched, so dE/d ln V is 1.77 eV and dE/dP is −137.0 meV per GPa.", "The least direct gap changes by −12 meV when squeezed and by +9 meV when stretched, so its dE/d ln V is 0.52 eV and its dE/dP is −40.4 meV per GPa.", "A slope of under 1 eV in the volume is within the method's error, so even its sign is unsure."]}, "run_times": {"this_property": ["r²SCAN+rVV10 relaxation in a fixed cell, 9 runs (14 atoms, 126 k-points): from 13 s (2 steps) to 33 s (8 steps) on 16 vCPUs (AMD EPYC), summing to 3.1 min.", "r²SCAN+rVV10 single point with band energies, 3 runs (14 atoms, 30 k-points, bands at 36 k-points): 7 to 11 s each on 16 vCPUs (AMD EPYC), summing to 27 s.", "Together these used 57 vCPU-minutes."]}}